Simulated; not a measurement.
{"formula": "CaAl2O4", "space_group": "P6_3", "property": "band gap", "method": {"name": "HSE06, without phonons or spin–orbit coupling, but for the values that name the coupling", "program": "dft"}, "notes": ["The remaining notes are on the crystal's structure and ground state.", "A real form can lie above another if it is made at high pressure or temperature. DFT can also misrank two forms, as r²SCAN puts rutile above anatase, and hcp Co above bcc."], "caution": "The crystal's structure or ground state is in some doubt; see the notes after the results.", "structure": {"cell": {"a": 8.743, "c": 8.096}, "sites": [["Ca", "2a", 0, 0, 0], ["Ca", "2b", "1/3", "2/3", 0.0032], ["Ca", "2b", "1/3", "2/3", 0.5707], ["Al", "6c", 0.0207, 0.3393, 0.7051], ["Al", "6c", 0.0278, 0.3419, 0.3118], ["O", "6c", 0.0985, 0.5531, 0.7871], ["O", "6c", 0.111, 0.2244, 0.8034], ["O", "6c", 0.1214, 0.3836, 0.5093], ["O", "6c", 0.2081, 0.7908, 0.177]], "relaxed_in": "r²SCAN", "starting_structure": "a calculated one from the Materials Project"}, "values": {"band_gap_eV": 5.99, "gap_type": "direct", "valence_top_at": "Γ", "conduction_bottom_at": "Γ", "least_direct_gap_eV": 5.99, "band_gap_with_spin_orbit_eV": 5.99}, "ground_state": {"method": "r²SCAN", "program": "dft", "energy_above_hull_meV_per_atom": 20, "band_gap_eV": 4.97, "magnetic_order": "none"}, "notes_on_the_results": {"notes": ["Spin–orbit coupling doesn't change the gap in r²SCAN on this structure, and so is taken not to change HSE06's.", "The remaining notes are on the crystal's structure and ground state.", "The crystal lies 20 meV per atom above another structure of this formula, one from the Materials Project in space group P2_1/m."], "on_the_method": {"known_error": "In our tests on crystals other than halides to which it gave 4 to 6 eV, HSE06 missed 14 measured band gaps by 0.4 eV on average, nearly always too narrow, and 28 edges of absorption by as much, either way."}}, "run_times": {"this_property": ["HSE06 single point (42 atoms, 3×3×3 k-mesh): 1.8 min on 16 vCPUs (AMD EPYC).", "r²SCAN+SOC single point with band energies (42 atoms, 3×3×3 k-mesh, with a search for the band edges): 9.5 min on 16 vCPUs (AMD EPYC).", "Together these used 3.0 vCPU-hours.", "Of these, the runs added for a study of the band edges with spin–orbit coupling used 2.5 vCPU-hours."]}}